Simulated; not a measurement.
{"formula": "Pb3(B3O7)(NO3)", "space_group": "Pnma", "property": "relaxed structure and ground state", "method": {"name": "r²SCANh", "program": "dft", "in_general": "The crystal is relaxed with density functional theory in a plane-wave PAW code, using r²SCANh, a hybrid of r²SCAN with a tenth of exact exchange, with spin. DFT starts from a learned potential's guess (PET-MAD or PET-OMat) where that lies near the starting structure, and from the starting structure too where the guess goes far. A few collinear magnetic orders are tried wherever a moment survives, and the relaxation keeps the starting symmetry unless such an order lowers it. All this is at 0 K, for perfectly ordered crystals, without zero-point energy, spin–orbit coupling, a Hubbard U or long-range dispersion forces. Here r²SCAN relaxes each crystal first and searches its magnetic orders. r²SCANh then relaxes it again on a coarser k-mesh, and its energy is corrected to the usual mesh by the change that r²SCAN shows between the two. That leaves an error of about 2 meV per atom in an insulator, and up to 20 in a metal. Where both functionals give a crystal no moments and a gap of over 0.15 eV, and r²SCAN shows that the coarser mesh displaces its structure, that is corrected in the same way.", "caveats": ["Spin–orbit coupling, which is left out, may narrow this gap. In our tests on 186 insulators with lead, pooled over methods from PBE and r²SCAN to hybrids and G₀W₀, it took 0.3 eV off the gap in the median, and up to 1.4."]}, "structure": {"cell": {"a": 10.367, "b": 7.958, "c": 11.164}, "sites": [["Pb", "4c", 0.2244, 0.25, 0.0387], ["Pb", "8d", 0.0816, 0.5205, 0.7671], ["B", "4c", 0.1571, 0.25, 0.3047], ["B", "8d", 0.1244, 0.098, 0.4967], ["N", "4c", 0.3858, 0.25, 0.5872], ["O", "4c", 0.049, 0.25, 0.2198], ["O", "4c", 0.1055, 0.25, 0.5555], ["O", "4c", 0.2785, 0.25, 0.237], ["O", "4c", 0.3696, 0.25, 0.6975], ["O", "8d", 0.1038, 0.6141, 0.0318], ["O", "8d", 0.1219, 0.5452, 0.5626], ["O", "8d", 0.1519, 0.0957, 0.3774]], "relaxed_in": "r²SCANh", "starting_structure": "a measured one from the Crystallography Open Database", "before_relaxation": {"space_group": "Pnma", "cell": {"a": 10.348, "b": 7.891, "c": 11.212}, "sites": [["Pb", "4c", 0.2237, 0.25, 0.0362], ["Pb", "8d", 0.0867, 0.5191, 0.7647], ["B", "4c", 0.1539, 0.25, 0.3043], ["B", "8d", 0.1232, 0.0974, 0.4963], ["N", "4c", 0.3838, 0.25, 0.5942], ["O", "4c", 0.0437, 0.25, 0.2223], ["O", "4c", 0.1002, 0.25, 0.5538], ["O", "4c", 0.2734, 0.25, 0.2332], ["O", "4c", 0.3616, 0.25, 0.7012], ["O", "8d", 0.1024, 0.6151, 0.0377], ["O", "8d", 0.1209, 0.5484, 0.561], ["O", "8d", 0.1527, 0.0952, 0.3767]]}}, "values": {"volume_Å3_per_atom": 13.54, "density_g_per_cm3": 5.97, "formation_energy_eV_per_atom": -1.735, "band_gap_eV": 4.4, "least_direct_gap_eV": 4.41, "magnetic_order": "none"}, "measured": ["Measured at an unlisted temperature: a = 10.348 Å, b = 7.891 Å and c = 11.212 Å (Song et al., Inorganic Chemistry, 2013; COD 4335616). The relaxed volume is 0.6% larger. In the measured cell, the relaxed fractional coordinates put every atom within 0.10 Å of its measured place."], "notes_on_the_results": {"notes": ["Relaxed Pb₃(B₃O₇)(NO₃): space group Pnma, 68 atoms in the primitive cell, 13.54 Å³ per atom, 5.97 g/cm³", "Neighbours: Pb1 has 4 O (1 at 2.28, 2 at 2.29 and 1 at 2.72 Å) [PbO₄, all to one side, with angles of 56, 74, 90 and 112°; 2 more O at 3.16 Å]. Pb2 has 8 O (3 at 2.28 to 2.36 and 5 at 2.97 to 3.14 Å) [distorted PbO₃ trigonal pyramid; 1 more O at 3.21 Å]. B1 has 4 O at 1.47 Å. B2 has 3 O (2 at 1.36 and 1 at 1.39 Å). N has 3 O (1 at 1.24 and 2 at 1.25 Å). O1 has 1 B at 1.47 Å and 3 Pb (2 at 2.28 and 1 at 2.72 Å). O2 has 2 B at 1.39 Å (121° apart). O3 has 1 B at 1.47 Å and 3 Pb (1 at 2.28 and 2 at 2.36 Å). O4 and O5 have 1 N at 1.24 to 1.25 Å. O6 has 1 B at 1.36 Å and 2 Pb at 2.29 and 2.33 Å. O7 has 2 B at 1.36 and 1.47 Å (122° apart) and 1 Pb at 2.97 Å. The shortest Pb–B distance is 3.05 Å, Pb–N 3.38 Å and Pb–Pb 3.65 Å.", "Formation energy: −1.735 eV per atom, from fcc Pb (space group Fm-3m), α-rhombohedral B (space group R-3m), N₂ molecules and O₂ molecules.", "Magnetism: no moments.", "r²SCAN had relaxed the crystal to 13.62 Å³ per atom.", "Band gap (r²SCANh): 4.40 eV, indirect, from Γ to the zone-boundary point k = (0.5, 0, 0.5). The least direct gap is 4.41 eV, at Γ. Spin–orbit coupling, which is left out, may narrow this gap. In our tests on 186 insulators with lead, pooled over methods from PBE and r²SCAN to hybrids and G₀W₀, it took 0.3 eV off the gap in the median, and up to 1.4. On this structure r²SCAN's gap is 3.58 eV, and its least direct gap is 3.61 eV. Here k is in the reciprocal axes of the conventional cell."]}, "run_times": {"this_calculation": ["The learned potential PET-MAD, first guess at the structure, which DFT may not use (68 atoms): 22 s on 4 vCPUs (Intel Xeon).", "r²SCAN single point, 2 runs (68 atoms): 28 s (54 k-points) and 53 s (12 k-points, spin-polarised) on 16 vCPUs (Intel Xeon).", "r²SCAN single point (68 atoms, 4 k-points): 15 s on 4 vCPUs (AMD EPYC).", "r²SCAN relaxation, 2 runs (68 atoms): 22 s (54 k-points, 2 steps) and 40 s (12 k-points, 9 steps) on 16 vCPUs (AMD EPYC).", "r²SCANh relaxation (68 atoms, 4 k-points, 7 steps): 69 s on 32 vCPUs (AMD EPYC).", "r²SCAN single point with band energies, 2 runs (68 atoms, 12 k-points): 22 s (bands at 18 k-points) and 53 s (bands at 48 k-points) on 16 vCPUs.", "r²SCANh single point with band energies (68 atoms, 8 k-points, bands at 1 k-point): 76 s on 32 vCPUs (AMD EPYC).", "Together these used 2.3 vCPU-hours."]}}